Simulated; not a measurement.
{"property": "adsorption energy", "adsorbate": "WCl5", "adsorbate_name": "tungsten pentachloride", "adsorbate_formula": "Cl5W", "surface": "bare cubic TaN(100), distorted", "series": ["Adsorption of compounds of W on bare cubic TaN(100), distorted, changing the ligands", "Adsorption of the compounds MCl5 on bare cubic TaN(100), distorted, changing the central atom M"], "definition": "The energy of the slab with one adsorbate, less those of the relaxed clean slab and the free adsorbate, so that a negative one means binding. It has no zero-point, thermal or spin–orbit term.", "method": "Plane-wave PAW DFT, with a dipole correction and Gaussian smearing of 0.2 eV, extrapolated to none. r²SCAN+rVV10 relaxed the slabs at a cutoff of 570 eV with a Γ-centred 3×3 mesh. rev-vdW-DF2 and vdW-DF2 each relaxed the lowest structure and its references again, with no search of its own (so a looser form may be lower in it) and with the slab scaled to its own lattice, at 510 eV (570 for vdW-DF2). The free adsorbate is in a box, at Γ with 0.01 eV of smearing. The DFT code's cutoffs are the middle of a smooth edge, and its single points have its search for lower electronic states. Its runs with the adsorbate are spin-polarised, with a free moment.", "slab": "The slab was cut from the bulk crystal, with 3 atomic layers. The lowest is held at the bulk's places. The best arrangements from annealing with the learned potential PET-MAD-S were at most 0.01 eV lower in DFT. Its cell has 48 Ta and 48 N, and one adsorbate on one side, which is 0.65 per nm².", "search": "The learned potential PET-MAD with D3 and another learned potential proposed poses from 208 starts and 48 further moves. DFT took a few steps in 6 trials, and went on to relax 2. The search was for the whole molecule, and didn't look for its reactions, whose products may lie much lower. Starts were put in contact, so a barrier may lie between the gas and a structure here.", "known_errors": "Against 5 measured energies of small molecules on RuO₂, IrO₂ and TiN, r²SCAN+rVV10 failed our check. It missed them by 0.47 eV on average (41% of their mean), mostly binding too strongly. The other methods' errors in the energies were 31% in rev-vdW-DF2, 17% in vdW-DF2 and 36% in RPBE. None of those adsorbates had Cl or W. Against the RPA on its own structures, on Cu, Ru, Mo and TiN, r²SCAN+rVV10 bound molecules more strongly by 0.42 eV on average (44%, in 38 cases), and atoms and radicals by 0.45 eV (12%, in 17). rev-vdW-DF2 did so by 21% and 13%. In 70 random cases, two searches that were at least as thorough as this one differed by over 0.05 eV in five (by up to 1.2 eV, or about 50%), and in a sixth only one of them found a minimum with the molecule whole. So a lower structure is missed in a few per cent or more. In 25 cases, 1.3 to 2 times the area moved the energy by 0.02 eV on average (1%), and 0.19 at most. On ten metallic faces two more held layers moved CO's and O's energies by 0.06 eV on average (2%), and by 0.13 at most. ", "notes": ["Real cubic TaN has vacancies. This perfect, thin slab distorts, which lifts one top N in four and lowers the energy by about 0.17 eV for each top Ta. That pattern is this cell's, not a measured one, and an adsorbate can change it.", "Relaxed again without the adsorbate, the slab ended magnetic, and 0.05 eV below its first state in r²SCAN+rVV10, and the energies count from that lower one.", "The energies here count from a higher, metastable form."], "doubts": ["Some of these results are doubtful; see the notes after them."], "adsorption_energy_eV": {"r²SCAN+rVV10": -7.23, "rev-vdW-DF2": -6.53, "vdW-DF2": -5.48}, "agreement": "The 3 functionals agree on the sign. They span 1.75 eV, or 24% of r²SCAN+rVV10's value.", "log10_of_the_desorption_rate_per_s": {"about": "Only an estimate, which takes the binding energy for the barrier. Its prefactor of 1e16 per second is assumed, and could be off by two or three powers of ten. Each 0.1 eV of error in the energy is about another, and r²SCAN+rVV10 mostly binds too strongly, so the true rate is probably higher, and may lie outside the range. A reaction may come first.", "150 °C": {"r²SCAN+rVV10": -70, "range_over_the_functionals": [-70, -49]}, "300 °C": {"r²SCAN+rVV10": -48, "range_over_the_functionals": [-48, -32]}}, "in_r²SCAN+rVV10": {"geometry": {"about": "A bond here is a distance within 0.4 Å of the sum of two covalent radii, or 0.3 Å with H.", "binding": "Its W is bonded to 1 N and 2 Ta of the surface; 4 of its Cl are each bonded to 1 Ta of the surface.", "bonds_to_the_surface": {"adsorbate W (which had bonds to 5 Cl) to surface Ta (which had 5 N among its neighbours)": {"ang": [2.7, 2.7], "bond_index_ICOBI": [0.88, 0.88]}, "adsorbate Cl (which had bonds to 1 W) to surface Ta (which had 5 N among its neighbours)": {"ang": [2.41, 2.41, 2.46, 2.46], "bond_index_ICOBI": [0.6, 0.6, 0.52, 0.52]}, "adsorbate W (which had bonds to 5 Cl) to surface N (which had bonds to 5 Ta)": {"ang": [2.18], "bond_index_ICOBI": [0.45]}}, "height_of_its_lowest_W_over_the_outermost_N_ang": 1.95, "its_most_changed_bonds_free_and_adsorbed_ang": {"W–Cl": [[2.225, 2.508], [2.234, 2.509], [2.237, 2.425], [2.31, 2.424]]}, "largest_move_in_the_slab_but_for_H_ang": {"N": 0.45}, "shortest_distance_to_its_periodic_images_ang": 8.83}, "parts_of_the_energy_eV": {"straining_the_slab": 1.83, "straining_the_adsorbate": 3.02, "joining_the_two_in_those_shapes": -12.08}, "rVV10's_term_within_the_whole_eV": -0.86, "bader_charges_e": {"net_on_the_adsorbate's_atoms": -1.52, "at_its_closest_bonds_before_and_after": {"adsorbate Cl (which had bonds to 1 W)": [-0.49, -0.57], "surface Ta (which had 5 N among its neighbours)": [1.82, 1.98], "adsorbate W (which had bonds to 5 Cl)": [2.25, 1.46], "surface N (which had bonds to 5 Ta)": [-1.68, -1.78]}}, "dipole_of_the_free_adsorbate_debye": 0.58, "work_function_clean_and_covered_eV": [3.34, 4.73], "d_band_centre_of_the_clean_site_from_the_fermi_level_eV": {"Ta": 0.54}, "moments_muB": {"free_adsorbate": 1.0, "clean_slab": 0.0, "slab_with_the_adsorbate": 0.15, "of_which_on_the_adsorbate_by_hirshfeld": -0.05, "largest_on_an_atom_of_the_slab": {"Ta": -0.21}}, "vibrations": {"about": "Harmonic and unscaled. The slab is fixed but for atoms bonded to the adsorbate (unless 6.5 or more times as heavy as their partner), so some modes are partly the slab's. The zero-point change is with all of it fixed. The adsorbed list has only modes with over 12% of their kinetic energy on the adsorbate, so it may lack the Ta–W and W–N stretching against the surface, in which mostly the slab's lighter atom moves. Modes against the surface are rough, and those under 100 cm⁻¹ aren't listed.", "free_per_cm": [420, 410, 390, 362, 335, 188, 169, 166, 143, 108], "adsorbed_per_cm": [335, 322, 315, 301, 296, 254, 251, 245, 233, 193, 174, 171, 159, 153, 150, 149, 144, 141, 136, 125, 123, 116, 113, 106, 103], "change_of_zero_point_energy_on_adsorption_eV": 0.05}, "other_relaxed_structures": [{"binding": "Its W is bonded to 1 N and 2 Ta of the surface; 4 of its Cl are each bonded to 1 Ta of the surface.", "closest_bonds": ["adsorbate W (which had bonds to 5 Cl) to surface Ta (which had 5 N among its neighbours), 2.73 Å", "adsorbate W (which had bonds to 5 Cl) to surface Ta (which had 5 N among its neighbours), 2.74 Å"], "moment_muB": 0.75, "energy_from_the_same_zero_eV": -7.04}], "structure": {"about": "In Å, from the slab's nearest atom, with z along the outward normal.", "cell_ang": [[12.409, 0.0, 0.0], [0.0, 12.409, 0.0], [0.0, 0.0, 26.0]], "adsorbate": ["W -0.52 0.00 2.12", "Cl -2.23 1.68 2.50", "Cl 1.35 1.65 2.35", "Cl -0.36 0.00 4.51", "Cl -2.23 -1.68 2.50", "Cl 1.35 -1.66 2.35"], "nearest_atoms_of_the_slab": ["N 0.00 0.00 0.00", "Ta -1.68 1.46 0.16", "Ta -1.68 -1.46 0.16", "Ta 1.48 -1.69 -0.11", "Ta 1.48 1.69 -0.11", "N -0.21 -3.11 0.13", "N -0.21 3.11 0.13", "N -3.27 -3.13 -0.03", "N -3.27 3.13 -0.03", "N 2.99 -3.19 0.08", "N 2.99 3.19 0.08", "N -3.36 0.00 -0.04", "N 3.01 0.00 -0.02", "Ta -4.92 -1.66 -0.12", "Ta -4.91 1.66 -0.12"]}}, "as_the_other_functionals_relaxed_it": {"rev-vdW-DF2": {"lattice_longer_by_percent": 0.4, "bond_from_its_W_to_Ta_ang": 2.74}, "vdW-DF2": {"lattice_longer_by_percent": 2.9, "bond_from_its_W_to_Ta_ang": 2.76}}, "orbital_levels_from_the_vacuum_eV": {"about": "An empty level within 1.2 eV of the vacuum is left out.", "r²SCAN+rVV10": {"free_adsorbate": {"highest_filled": -5.87, "lowest_empty": -5.34}}}, "notes_on_the_results": {"doubts": ["In r²SCAN+rVV10, the DFT code gave the warning unconfirmed_state for the slab with the adsorbate."]}, "runs_below": "They are those on the slab with its adsorbate, and any that ran out of memory. The references' had like inputs, and are left out with their warnings. The first steps were stopped after six on purpose, which the DFT code can call a failure.", "run_times": ["run in the DFT code that needed more memory: 147 s on 8 vCPUs (AMD EPYC).", "relaxations with a learned potential, and not DFT (102 atoms): 29 s on one shared H100.", "search for poses with the learned potential PET-MAD-S 1.6.0 and D3 (102 atoms): 738 s on 16 vCPUs (AMD EPYC).", "run in the DFT code that needed more memory, 11 runs: 214 to 6,569 s each on 16 vCPUs (AMD EPYC, Intel Xeon).", "r²SCAN+rVV10 first steps from several poses in the DFT code, 2 runs (102 atoms): 2,508 to 5,738 s each on 32 vCPUs (AMD EPYC).", "r²SCAN+rVV10 relaxation, 2 runs (102 atoms): 2,167 to 2,392 s each on 32 vCPUs (AMD EPYC, Intel Xeon).", "run in the DFT code that needed more memory: 2,985 s on 32 vCPUs (AMD EPYC).", "r²SCAN+rVV10 forces at displaced structures, for vibrations, in the DFT code (102 atoms): 24,944 s on 60 vCPUs (AMD EPYC).", "r²SCAN+rVV10 single point, 2 runs (102 atoms): 3,567 to 5,506 s each on 32 vCPUs (AMD EPYC).", "rev-vdW-DF2 relaxation (102 atoms): 794 s on 32 vCPUs (AMD EPYC).", "rev-vdW-DF2 single point (102 atoms): 349 s on 16 vCPUs (Intel Xeon).", "vdW-DF2 relaxation (102 atoms): 498 s on 32 vCPUs (AMD EPYC).", "vdW-DF2 single point (102 atoms): 259 s on 16 vCPUs (Intel Xeon)."]}